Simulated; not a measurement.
{"formula": "FeRhAu2", "space_group": "P4mm", "property": "relaxed structure and formation energy", "method": {"name": "r²SCAN", "program": "dft", "known_error": "On magnetic metals in our tests, it missed measured formation enthalpies by 0.08 eV per atom and volumes by 2% on average. Its competing phases and elements may have used any of our builds. Put on one zero, their energies agreed within 0.13 meV per atom in nine of ten, but about one magnetic run in fifty ended in another state."}, "notes": ["A learned potential took the relaxation's first steps, and DFT finished it. No distortion of lower symmetry was looked for, except any that an order of spins or orbitals brings, so the crystal may be unstable against one.", "The values with spin–orbit coupling rest on a further run, with no atom moved and the spins started along c. All the others leave it out.", "The hull is built from a list of measured and predicted phases of these elements, in the same method. Most of those were relaxed by a learned potential and then loosely by DFT, which in a few left the potential's cell as it was.", "In our tests the cohesive energies of 22 transition metals missed by 0.4 eV per atom on average, and a compound carries its elements' errors in proportion.", "The states at the Fermi level are averaged over about 0.1 eV.", "A label such as Au1 counts that element's sites, in the structure's order.", "The formation energy is relative to ferromagnetic bcc Fe, fcc Rh and fcc Au.", "Our list of phases has no other structure of this formula, so none was compared.", "r²SCAN puts the magnetic metals Cr, Fe and Co too low in energy beside many of their compounds, so one that has been made can seem unstable, most of all where that element is among its competing phases. In our tests, the formation energies of CoSb, Co₂P, Zr₂Co, HfCo₂, FeGe, FeSi and Cr₃Si lay about 0.1 to 0.2 eV per atom above measured ones, but those of Pt's alloys with Cr or Fe (CrPt₃, FePt, FePt₃ and Fe₃Pt) lay about as far below.", "The magnetic orders were compared without spin–orbit coupling, which is strong on Rh, and can change which is lowest.", "r²SCAN can give a metal moments that are too large, or that the real one lacks, and can choose the wrong order."], "structure": {"cell": {"a": 2.903, "c": 7.363}, "sites": [["Fe", "1a", 0, 0, 0], ["Rh", "1b", 0.5, 0.5, 0.1981], ["Au", "1a", 0, 0, 0.4679], ["Au", "1b", 0.5, 0.5, 0.7528]], "relaxed_in": "r²SCAN", "before_relaxation": {"source": "a calculated one from the Alexandria database", "space_group": "P4mm", "cell": {"a": 2.87, "c": 7.679}, "sites": [["Fe", "1a", 0, 0, 0], ["Rh", "1b", 0.5, 0.5, 0.2007], ["Au", "1a", 0, 0, 0.4692], ["Au", "1b", 0.5, 0.5, 0.7549]]}}, "values": {"formation_energy_eV_per_atom": -0.019, "energy_above_hull_meV_per_atom": 99, "cohesive_energy_eV_per_atom": 4.26, "band_gap_eV": 0.0, "states_at_fermi_level_per_eV_per_atom": 0.44, "unenhanced_sommerfeld_coefficient_mJ_per_K2_per_mol_of_atoms": 1.04, "density_g_per_cm3": 14.79, "volume_Å3_per_atom": 15.52, "magnetic_order": "ferromagnetic", "kind_of_order_is_decided_in_this_method": true, "net_moment_μB_per_formula_unit": 4.14, "formation_energy_with_spin_orbit_eV_per_atom": -0.025, "band_gap_with_spin_orbit_eV": 0.0, "states_at_fermi_level_with_spin_orbit_per_eV_per_atom": 0.46, "dimensions_of_bonding": 3, "is_polar": true, "nearest_neighbours_Å": {"Fe–Rh": 2.52, "Fe–Au": 2.74, "Rh–Au": 2.86}, "neighbours": {"Fe": "4 Rh at 2.52 Å, 4 Au at 2.74 Å and 4 Fe at 2.90 Å [distorted cuboctahedron]", "Rh": "4 Fe at 2.52 Å, 4 Au at 2.86 Å and 4 Rh at 2.90 Å", "Au1": "4 Rh at 2.86 Å and 8 Au (4 at 2.90 and 4 at 2.94 Å) [cuboctahedron]", "Au2": "4 Fe at 2.74 Å and 8 Au (4 at 2.90 and 4 at 2.94 Å)"}, "lowest_mixture_of_other_formulas": [{"formula": "FeRh", "space_group": "Pm-3m", "share_of_atoms": 0.5, "formation_energy_eV_per_atom": -0.235, "structure_is_from": "the Materials Project"}, {"formula": "Au", "share_of_atoms": 0.5}], "energy_above_that_mixture_meV_per_atom": 99}, "run_times": {"relaxation_and_ground_state": ["The learned potential PET-OMat, first guess at the structure, which DFT may not use (4 atoms): 12 s on 4 vCPUs (AMD EPYC).", "r²SCAN single point, 15 runs: from 7 s (4 atoms, 128 k-points, spin-polarised) to 43 s (8 atoms, 800 k-points, spin-polarised) on 4 vCPUs, summing to 5.0 min.", "r²SCAN single point, 4 runs (16 atoms, spin-polarised): from 21 s (196 k-points, light settings) to 62 s (1,024 k-points) on 16 vCPUs (AMD EPYC), summing to 2.3 min.", "r²SCAN relaxation (4 atoms, 588 k-points, spin-polarised, 6 steps): 23 s on 4 vCPUs (Intel Xeon).", "r²SCAN relaxation, 4 runs (spin-polarised): from 19 s (8 atoms, 400 k-points, 7 steps) to 26 s (4 atoms, 4,096 k-points, 5 steps) on 16 vCPUs (AMD EPYC), summing to 92 s.", "r²SCAN single point with band energies (4 atoms, 4,096 k-points, bands at 288 k-points, spin-polarised): 18 s on 16 vCPUs (AMD EPYC).", "r²SCAN single point with density of states (4 atoms, 2,250 k-points, spin-polarised): 41 s on 4 vCPUs (Intel Xeon).", "r²SCAN+SOC single point with density of states (4 atoms, 2,250 k-points): 31 s on 16 vCPUs (Intel Xeon).", "Together these used 99 vCPU-minutes."]}}